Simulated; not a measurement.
{"formula": "BaMoO4", "space_group": "P2_1/m", "property": "point defect", "of": {"defect": "interstitial Ba"}, "method": {"name": "r²SCAN supercell at one k-point, searched from several starting structures in PBEsol, corrected for its size, and set against HSE06's band edges", "program": "VASP 6.6.1, with our DFT code for the band edges and the permittivity, and pydefect 0.10.1 for the correction"}, "notes": ["Charges from +2 to 0 were calculated, in a supercell of 48 atoms whose images lie 9.5 Å apart. There, at one mean-value k-point, away from Γ, VASP relaxed four defect structures with PBEsol, and then, with r²SCAN, the best at each charge that the defect held. A relaxation stops, often at its first step in the second functional, once it is predicted to gain under 4 meV more in the first or 8 meV in the second, and that gain is counted. One that runs out of steps may have up to 50 meV left. The size correction (after Kumagai and Oba) uses a static permittivity of 7.8 to 12.2 by axis.", "Only its likeliest places were calculated, so a lower one may have been missed.", "The remaining notes are on the crystal's structure and ground state.", "In a wide-gap oxide of Ti, V, Nb, Ta, Mo or W, the gap in r²SCAN is typically 0 to 15% below the measured edge of absorption, by our tests."], "caution": "Some of these results are doubtful; see the notes after them.", "values": {"stable_charges": null, "transition_levels": null, "formation_energy_with_fermi_level_at_valence_band_top_eV": null, "formation_energy_with_fermi_level_in_mid_gap_eV": null}, "structure": {"cell": {"a": 4.746, "b": 5.871, "c": 7.492, "beta": 98.77}, "sites": [["Ba", "2e", 0.1579, 0.25, 0.3157], ["Mo", "2e", 0.4341, 0.25, 0.789], ["O", "2e", 0.3615, 0.25, 0.012], ["O", "2e", 0.8044, 0.25, 0.7893], ["O", "4f", 0.3055, 0.0088, 0.6559]], "relaxed_in": "r²SCAN", "starting_structure": "a calculated one from the Alexandria database"}, "ground_state": {"method": "r²SCAN", "program": "our DFT code", "energy_above_hull_meV_per_atom": 55, "magnetic_order": "none"}, "notes_on_the_results": {"notes": ["The band edges are HSE06's, by our DFT code, 5.6 eV apart. Aligned by the mean electrostatic potential, HSE06's valence-band top lies 0.72 eV below r²SCAN's, and its conduction-band bottom 0.38 eV above r²SCAN's, whose gap is 4.50 eV with the supercell's settings. Unless it is said below, a deep level stays put while those edges move, so its depth changes by that edge's shift.", "The defect's levels aren't settled, since at a charge of +2 and 0 the whole cell rearranged. Started from the same rearrangement, the perfect supercell gains nothing that matters in PBEsol, so the rearrangement is the defect's own, and reaches too far for this cell.", "These further numbers aren't settled. States at a charge of +2 and 0 aren't counted, since the whole cell rearranged. If they are counted, then by r²SCAN's own states, at +2 and 0, (+2/0) lies 0.70 eV below the conduction-band bottom. The formation energy in mid-gap is then 0.44 eV, under the conditions of growth that favour the defect most.", "The remaining notes are on the crystal's structure and ground state.", "The crystal lies 55 meV per atom above another structure of this formula, a measured one (COD 2300459) in space group I4_1/a."], "on_the_method": {"known_error": "This sort of defect wasn't checked systematically, but donors' levels deeper than 0.1 eV were 0.4 eV from measured ones on average, and anion vacancies' 0.6 eV; formation energies were 0.5 eV off for Schottky and Frenkel pairs, nearly all in halides, and a like calculation of neutral oxygen vacancies was 0.8 eV off."}}, "run_times": {"this_property": ["Our DFT code, r²SCAN single point (12 atoms, 40 k-points): 5 s on 4 vCPUs (AMD EPYC).", "Our DFT code, HSE06 single point with band energies (12 atoms, 30 k-points, bands at 9 k-points): 47 s on 16 vCPUs (AMD EPYC).", "Our DFT code, r²SCAN single point with band energies (12 atoms, 90 k-points, bands at 4 k-points): 6 s on 4 vCPUs (AMD EPYC).", "Our DFT code, r²SCAN DFPT Γ-point phonons, permittivity and Born charges with their ground state (12 atoms, 40 k-points, further k-points of its own for the field's response): 26 s on 16 vCPUs (Intel Xeon).", "pydefect, finite-size charge corrections, 3 runs: 2 s each on 4 vCPUs (AMD EPYC), summing to 6 s.", "Its runs, timed or not, include those on the perfect crystal, and any on an element, but not those behind its hull of competing phases."]}}